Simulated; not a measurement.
{"fragment": "Al(N(CH3)2)3", "formula": "AlC6H18N3", "covered_by": "Ni*, 36 in the cell, or 21.9 a nm²", "face": "NiAl(110)", "about": "Part of a network of reactions for the thermal atomic layer deposition of NiAl on itself. The slab was cut from the crystal at rev-vdW-DF2's lattice (a = 2.881 Å), and is 6.2 Å thick, with its lowest 50% of atoms held and Al and Ni outermost. In rev-vdW-DF2 it had the lowest surface energy of 8 endings of 5 low-index faces that aren't polar, each in its smallest cell, at chemical potentials midway between those of the film's equilibria with its two neighbouring solids. In rev-vdW-DF2's tests of this slab with Cl, CO and an adatom, a finer k-mesh than the energies' moved an energy of adsorption by up to 0.02 eV (1.2%), a wider cell (where the site was the same) by 0.01 eV (1.1%), and more held layers by 0.04 eV (2.9%), where the percentages are of those energies' mean size.", "method": "Plane-wave PAW DFT in our DFT code. rev-vdW-DF2 made the structures and vibrations, from starts that learned potentials proposed, and r²SCAN+rVV10, optB88-vdW and RPBE are single points on those structures. optB88-vdW is close kin to rev-vdW-DF2, so their agreement shows little. RPBE has no dispersion, so it binds large fragments too weakly, to the slab and to each other. A star marks what is adsorbed. Energies are electronic, with no zero-point energy unless they say so. PET-MAD ran with D3 dispersion. The slab is Al56Ni56, with its lowest 56 atoms held, in a cell of 1.64 nm² by 25 Å, with a dipole correction. Its k-mesh is 2×2 shifted for structures and 3×3 for energies, which are extrapolated from a Gaussian smearing of 0.2 eV. Each energy had a search for lower electronic states. rev-vdW-DF2's also tested for a magnet, and the other methods have spin only where it found one. In a bond or a structure the slab's atoms are marked (s) and the layer's (l), and z is from the slab's highest atom under the layer alone. Atoms count as bonded within 1.22 times the sum of their covalent radii plus 0.1 Å, and hollows of different stacking aren't told apart. Wavenumbers are with the slab held still, so by the reduced mass the stretch of a bond to one of its atoms is too low, by up to about half where that atom is much the lighter. The layer is held still too, so the stretch of a heavy atom's bond to one of its light atoms can be several times too low. The layer serves as the surface. Its atoms stay near their places in the lowest arrangement found in which all touch the slab, and none of the slab's moves by over about 1.8 Å. Each energy is taken against that layer alone. Whatever the equation names is added to the whole layer. Whether such a layer would form, or last at a process's temperature, isn't tested here.", "the_layer_alone_in_rev-vdW-DF2": {"copies_by_their_bonds": {"Ni to 2 Al and 1 Ni": 16, "Ni to 2 Al and 2 Ni": 6, "Ni to 1 Al": 6, "Ni to 1 Al and 2 Ni": 4, "Ni to 1 Ni": 4}, "contacts_of_bonding_length_between_copies": {"Ni–Ni": 108}}, "known_errors": ["Against 9 binding energies of H, O and small molecules on Ru, Rh and Ir, derived from measurements, the mean absolute error was 0.33 eV (29% of the mean size) in rev-vdW-DF2, 0.49 (43%) in r²SCAN+rVV10, 0.33 (29%) in optB88-vdW and 0.29 (25%) in RPBE. In rev-vdW-DF2, all of them were too strong. RPBE's error is mostly that of NH₃ and two alkanes, which it binds too weakly or not at all. In rev-vdW-DF2, 7 differences between them of over 0.2 eV (0.61 on average) were 25% off, and 100% had the right sign. So rev-vdW-DF2 missed our pass mark (0.2 eV and 25%, with differences under 50% off and 85% right in sign). Trends between faces are barely tested. No measured case had a halogen, a precursor or a large ligand, or was on Mo or a compound.", "In all 26 whole reactions that were checked against tabulated enthalpies (of metal halides, carbonyls and RuO₄), all four methods put the way from the gaseous precursor to the film too far uphill, by a mean 1.6 to 1.9 eV a molecule (47% to 57% of the mean size). Their spread doesn't show this error, and how it's shared among the steps is unknown.", "That check is of clean faces. Among spectators only two values were checked, water's binding among O on Ru and CO's barrier to burning among O on Rh (with 0.44 of a layer, against the measured 0.5), and the mean absolute error was 0.18 eV (20% of the mean size) in rev-vdW-DF2, 0.33 (37%) in r²SCAN+rVV10, 0.18 (21%) in optB88-vdW and 0.27 (30%) in RPBE. These are too few for a pass.", "A lower arrangement may exist. A fragment that is no step's reactant has seldom had such a start.", "Of 161 random states and tops on covered faces, a search twice as long from another seed found one lower by over 0.1 eV for 29 (18%), by 1.12 eV at most, and only a higher one for 25. It found one for 1 of the 2 that had none.", "In 14 random cases with no spin in the narrower cells, VASP's r²SCAN+rVV10 gave the saddles' heights over their two ends within 0.008 eV of this program's on average (1.0% of their mean size), and 0.04 eV at worst."], "search": "The learned potential PET-MAD relaxed 112 starts, and then 96 changes to the lowest. The starts brought the free molecule down onto the layer, and as that could bond its centre to the surface, 72 more were docked. Another learned potential relaxed the lowest again, with more starts. DFT relaxed 4 of the proposed structures.", "reaction": "Al(N(CH3)2)3(g) → Al(N(CH3)2)3*", "its_energy_eV": {"covered": {"rev-vdW-DF2": -3.59, "r²SCAN+rVV10": -4.25, "optB88-vdW": -3.68, "RPBE": -1.52, "range": "2.73 eV, 84% of their mean size (0.66 eV without RPBE)", "signs": "agree"}, "clean": {"rev-vdW-DF2": -2.57, "r²SCAN+rVV10": -2.76, "optB88-vdW": -2.69, "RPBE": -0.75}}, "rise_from_the_clean_face_eV": {"rev-vdW-DF2": -1.02, "r²SCAN+rVV10": -1.5, "optB88-vdW": -0.99, "RPBE": -0.77, "range": "0.73 eV, 68% of their mean size (0.51 eV without RPBE)", "signs": "agree"}, "in_rev-vdW-DF2": {"bonded": "Al to 6 Ni; N to 1 Ni (×3)", "bonded_on_the_clean_face": "Al to 2 Al and 1 Ni; N to 1 Al (×2)", "bonds_to_the_slab_Å": {"Al1–Ni(l)": [2.59, 2.65, 2.71, 2.75, 2.85, 2.89], "N6–Ni(l)": [1.97], "N15–Ni(l)": [1.99], "N24–Ni(l)": [1.98]}, "own_bonds_Å": {"Al1–N6": 1.99, "C2–N6": 1.48, "N6–C7": 1.48, "Al1–N15": 1.98, "C11–N15": 1.48, "N15–C16": 1.48, "Al1–N24": 2.0, "C20–N24": 1.48, "N24–C25": 1.48}, "bader_charge_e": 0.43, "bader_charges_e": {"Al1": 2.27, "C2": 0.31, "N6": -1.25, "C7": 0.29, "C11": 0.3, "N15": -1.25, "C16": 0.3, "C20": 0.29, "N24": -1.24, "C25": 0.3}, "work_function_eV": {"the_layer_alone": 5.33, "with_it": 4.14}, "moment_of_the_cell_μB": {"the_layer_alone": 5.74, "with_it": 6.33}, "wavenumbers_cm-1": "57 61 69 117 130 132 171 177 183 203 214 216 219 240 242 282 289 291 325 366 368 389 391 396 425 434 454 525 528 539 880 882 889 996 999 1001 1073 1076 1077 1083 1091 1092 1123 1124 1129 1189 1192 1193 1376 1380 1382 1400 1401 1402 1409 1414 1415 1425 1432 1434 1443 1444 1454 1458 1459 1469 2877 2878 2879 2882 2886 2888 2948 2954 2956 2959 2960 2961 2967 2990 3000 3074 3084 3090", "structure_Å": "Al1 0.00 0.00 3.84; C2 -0.67 2.59 5.32; H3 -1.70 2.49 4.98; H4 -0.58 2.20 6.35; H5 -0.43 3.66 5.33; N6 0.28 1.88 4.42; C7 1.63 2.35 4.82; H8 1.68 3.45 4.74; H9 2.40 1.94 4.15; H10 1.85 2.06 5.87; C11 -2.78 0.24 4.96; H12 -2.54 0.57 5.99; H13 -3.77 -0.26 4.98; H14 -2.88 1.11 4.29; N15 -1.75 -0.70 4.46; C16 -1.82 -1.90 5.33; H17 -2.88 -2.21 5.44; H18 -1.42 -1.68 6.34; H19 -1.28 -2.74 4.89; C20 1.25 -2.52 4.91; H21 0.53 -3.02 4.25; H22 2.18 -3.11 4.89; H23 0.87 -2.51 5.95; N24 1.53 -1.14 4.44; C25 2.58 -0.61 5.33; H26 3.37 -1.37 5.46; H27 3.05 0.29 4.91; H28 2.17 -0.37 6.33; Ni(l) 1.16 0.58 1.52; Ni(l) -0.08 -1.35 1.63; Ni(l) -1.21 0.66 1.51; Ni(l) 0.01 2.43 2.55; Ni(l) -2.27 -1.33 2.64; Ni(l) 2.21 -1.30 2.59"}, "doubts": ["Some of these results are doubtful; see the notes after them."], "notes_on_the_results": {"doubts": ["Al(N(CH3)2)3* has a moment in r²SCAN+rVV10 and RPBE that differs from rev-vdW-DF2's by over 2 μB, so that energy may include the slab's own magnetism.", "Al(N(CH3)2)3* had the program's warning on its electronic state: unconfirmed state.", "The layer alone has a moment in r²SCAN+rVV10 and RPBE that differs from rev-vdW-DF2's by over 2 μB, so that energy may include the slab's own magnetism.", "The layer alone had the program's warning on its electronic state: unconfirmed state."]}, "run_times": ["a search for a fragment's layers with the learned potential PET-MAD (151 atoms): 4,336 s on 16 vCPUs (AMD EPYC).", "anneals by molecular dynamics, and relaxations with a learned potential, and not DFT (148 atoms): 65 s on one shared H100.", "relaxations with a learned potential, and not DFT, 2 runs (148 to 176 atoms): 2 to 45 s each on one shared H100.", "rev-vdW-DF2 relaxation of a slab in our DFT code, 8 runs (148 to 176 atoms): 333 to 2,277 s each on 16 vCPUs (AMD EPYC, Intel Xeon).", "rev-vdW-DF2 single point on a slab in our DFT code, with a search for lower electronic states, 3 runs (148 to 176 atoms): 650 to 883 s each on 32 vCPUs (AMD EPYC).", "a search for a fragment's poses with the learned potential PET-MAD (176 atoms): 2,797 s on 16 vCPUs (AMD EPYC).", "r²SCAN+rVV10 single point on a slab in our DFT code, with a search for lower electronic states, 2 runs (148 to 176 atoms): 1,103 to 1,137 s each on 32 vCPUs (AMD EPYC).", "optB88-vdW single point on a slab in our DFT code, with a search for lower electronic states, 2 runs (148 to 176 atoms): 372 to 463 s each on 32 vCPUs (AMD EPYC).", "RPBE single point on a slab in our DFT code, with a search for lower electronic states, 2 runs (148 to 176 atoms): 290 to 381 s each on 32 vCPUs (AMD EPYC).", "rev-vdW-DF2 single point on a slab in our DFT code, with a search for lower electronic states (148 atoms): 469 s on 16 vCPUs (AMD EPYC).", "rev-vdW-DF2 force constants of an adsorbate by finite differences in our DFT code, 5 runs (176 atoms): 1,383 to 6,079 s each on 16 vCPUs (AMD EPYC, Intel Xeon)."]}